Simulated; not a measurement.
{"formula": "Fe2Pt3Ag", "space_group": "P4/mmm", "property": "relaxed structure and formation energy", "method": {"name": "r²SCAN", "program": "our DFT code", "known_error": "On magnetic metals in our tests, it missed measured formation enthalpies by 0.08 eV per atom and volumes by 2% on average. Its competing phases and elements may have used any of our builds. Put on one zero, their energies agreed within 0.13 meV per atom in nine of ten, but about one magnetic run in fifty ended in another state."}, "notes": ["A learned potential took the relaxation's first steps, and DFT finished it. No distortion of lower symmetry was looked for, except any that an order of spins or orbitals brings, so the crystal may be unstable against one.", "The values with spin–orbit coupling rest on a further run, with no atom moved and the spins started along c. All the others leave it out. In our tests on six compounds, our DFT code and VASP differed by 0.01 eV per atom on average in the coupling's effect on the formation energy.", "The hull is built from a list of measured and predicted phases of these elements, in the same method. Most of those were relaxed by a learned potential and then loosely by DFT, which in a few left the potential's cell as it was.", "In our tests the cohesive energies of 22 transition metals missed by 0.4 eV per atom on average, and a compound carries its elements' errors in proportion.", "The states at the Fermi level are averaged over about 0.1 eV.", "A label such as Pt1 counts that element's sites, in the structure's order.", "The formation energy is relative to ferromagnetic bcc Fe, fcc Pt and fcc Ag.", "Our list of phases has no other structure of this formula, so none was compared.", "r²SCAN puts the magnetic metals Cr, Fe and Co too low in energy beside many of their compounds, so one that has been made can seem unstable, most of all where that element is among its competing phases. In our tests, the formation energies of CoSb, Co₂P, Zr₂Co, HfCo₂, FeGe, FeSi and Cr₃Si lay about 0.1 to 0.2 eV per atom above measured ones, but those of Pt's alloys with Cr or Fe (CrPt₃, FePt, FePt₃ and Fe₃Pt) lay about as far below.", "r²SCAN can give a metal moments that are too large, or that the real one lacks, and can choose the wrong order."], "caution": "Some of these results are doubtful; see the notes after them.", "values": {"formation_energy_eV_per_atom": -0.251, "energy_above_hull_meV_per_atom": 18, "cohesive_energy_eV_per_atom": 5.12, "band_gap_eV": 0.0, "states_at_fermi_level_per_eV_per_atom": 0.66, "unenhanced_sommerfeld_coefficient_mJ_per_K2_per_mol_of_atoms": 1.56, "density_g_per_cm3": 15.17, "volume_Å3_per_atom": 14.69, "magnetic_order": "ferromagnetic", "kind_of_order_is_decided_in_this_method": false, "net_moment_μB_per_formula_unit": 7.49, "formation_energy_with_spin_orbit_eV_per_atom": -0.233, "band_gap_with_spin_orbit_eV": 0.0, "states_at_fermi_level_with_spin_orbit_per_eV_per_atom": 0.67, "dimensions_of_bonding": 3, "is_polar": false, "nearest_neighbours_Å": {"Fe–Pt": 2.63, "Ag–Ag": 2.78}, "neighbours": {"Fe": "8 Pt (4 at 2.63 and 4 at 2.69 Å) and 4 Fe at 2.78 Å [cuboctahedron]", "Pt1": "8 Fe at 2.69 Å and 4 Pt at 2.78 Å [cuboctahedron]", "Pt2": "4 Fe at 2.63 Å, 4 Pt at 2.78 Å and 4 Ag at 2.90 Å [cuboctahedron]", "Ag": "4 Ag at 2.78 Å and 8 Pt at 2.90 Å [cuboctahedron]"}, "shortest_distances_of_other_pairs_Å": {"Fe–Ag": 3.88}, "lowest_mixture_of_other_formulas": [{"formula": "FePt", "space_group": "P4/mmm", "share_of_atoms": 0.5, "formation_energy_eV_per_atom": -0.341, "structure_is_from": "the Materials Project"}, {"formula": "FePt3", "space_group": "Pm-3m", "share_of_atoms": 0.333, "formation_energy_eV_per_atom": -0.297, "structure_is_from": "the Materials Project"}, {"formula": "Ag", "share_of_atoms": 0.167}], "energy_above_that_mixture_meV_per_atom": 18}, "structure": {"cell": {"a": 2.776, "c": 11.435}, "sites": [["Fe", "2g", 0, 0, 0.1605], ["Pt", "1c", 0.5, 0.5, 0], ["Pt", "2h", 0.5, 0.5, 0.3131], ["Ag", "1b", 0, 0, 0.5]], "relaxed_in": "r²SCAN", "before_relaxation": {"source": "a calculated one from the Alexandria database", "space_group": "P4/mmm", "cell": {"a": 2.772, "c": 11.644}, "sites": [["Fe", "2g", 0, 0, 0.1593], ["Pt", "1c", 0.5, 0.5, 0], ["Pt", "2h", 0.5, 0.5, 0.3123], ["Ag", "1b", 0, 0, 0.5]]}}, "notes_on_the_results": {"notes": ["The magnetic order is undecided, since the lowest states are too close to rank with confidence."]}, "run_times": {"relaxation_and_ground_state": ["The learned potential PET-OMat, first guess at the structure, which DFT may not use (6 atoms): 8 s on 4 vCPUs (AMD EPYC).", "Our DFT code, r²SCAN single point, 15 runs: from 10 s (6 atoms, 484 k-points, light settings) to 39 s (6 atoms, 1,568 k-points, spin-polarised) on 4 vCPUs (AMD EPYC), summing to 5.0 min.", "Our DFT code, r²SCAN single point, 8 runs (spin-polarised): from 10 s (12 atoms, 256 k-points, light settings) to 30 s (24 atoms, 128 k-points, light settings) on 16 vCPUs (AMD EPYC), summing to 2.5 min.", "Our DFT code, r²SCAN relaxation, 5 runs (spin-polarised): from 10 s (6 atoms, 484 k-points, 6 steps) to 25 s (12 atoms, 256 k-points, 5 steps) on 16 vCPUs (AMD EPYC), summing to 80 s.", "Our DFT code, r²SCAN single point with band energies (6 atoms, 1,568 k-points, bands at 241 k-points, spin-polarised): 18 s on 16 vCPUs (AMD EPYC).", "Our DFT code, r²SCAN single point with density of states (6 atoms, 363 k-points, 2,904-point k-mesh for the density of states, spin-polarised): 12 s on 16 vCPUs (AMD EPYC).", "Our DFT code, r²SCAN+SOC single point with density of states (6 atoms, 363 k-points, 2,904-point k-mesh for the density of states): 29 s on 16 vCPUs (AMD EPYC).", "Together these used 97 vCPU-minutes."]}}